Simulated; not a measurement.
{"formula": "SrTiSi3O9", "space_group": "P-6c2", "property": "spin–orbit splittings at the band edges", "method": {"name": "r²SCAN with spin–orbit coupling", "program": "dft", "known_error": "In our tests on 11 semiconductors with no atom heavier than tellurium, r²SCAN's split-off energies were typically 5% under the measured ones (in Carrier and Wei, arXiv:cond-mat/0403409), while its gaps are usually too narrow, and its spin splittings have had only one test against measurement (Sakano et al., arXiv:1205.3005)."}, "notes": ["The bands, and so the gap, were made self-consistent with spin–orbit coupling, with no atom moved.", "The remaining notes are on the crystal's structure and ground state.", "In a wide-gap oxide of Ti, V, Nb, Ta, Mo or W, the gap in r²SCAN is typically 0 to 15% below the measured edge of absorption, by our tests."], "structure": {"cell": {"a": 6.515, "c": 9.82}, "sites": [["Sr", "2a", 0, 0, 0], ["Ti", "2c", "1/3", "2/3", 0], ["Si", "6k", 0.4383, 0.0429, 0.25], ["O", "6k", 0.4104, 0.2791, 0.25], ["O", "12l", 0.0978, 0.4086, 0.1124]], "relaxed_in": "r²SCAN", "starting_structure": "a guess, made by putting other elements into a known structure and scaling its cell"}, "values": {"r²SCAN_gap_without_the_coupling_eV": 3.67, "r²SCAN_gap_with_the_coupling_eV": 3.67, "valence_top_at": "K", "conduction_bottom_at": "Γ", "valence_spin_splitting_meV": 7, "conduction_spin_splitting_meV": 0, "conduction_spin_splitting_coefficient_α_eV_Å": "under 0.05"}, "ground_state": {"method": "r²SCAN", "program": "dft", "energy_above_hull_meV_per_atom": 8, "magnetic_order": "none"}, "notes_on_the_results": {"notes": ["Without the coupling, neither edge is a threefold level that lies clear of the other bands, so no split-off energy is given.", "Spins at the valence edge: the band's two branches lie 6.6 meV apart. The edge is a valley away from the k-points at which time reversal makes them meet, so it has no linear coefficient.", "Spins at the conduction edge: the band's two branches lie within 1 meV of each other. Near Γ they have no splitting that is linear in k, or one with a coefficient under 0.05 eV Å."]}, "run_times": {"this_property": ["r²SCAN+SOC single point with band energies (28 atoms, 48 k-points, with a search for the band edges over many further k-points): 49 s on 16 vCPUs (AMD EPYC)."]}}